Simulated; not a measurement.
{"formula": "Cu2CdSnTe2S2", "space_group": "Fmm2", "property": "point defect", "of": {"defect": "S vacancy"}, "method": {"name": "HSE06 supercell at one k-point, with the atoms held where r²SCAN+rVV10 left them after a search in PBEsol, and corrected for its size", "program": "VASP 6.6.1, with our DFT code for the band gap and the permittivities, and pydefect 0.10.1 for the correction", "known_error": "Seven anion vacancies' levels were 0.5 eV from measured ones on average; those tests had no host whose gap r²SCAN closes."}, "notes": ["The remaining notes are on the crystal's structure and ground state.", "r²SCAN+rVV10 puts Cu's and Ag's filled d levels too high, so such a compound's gap is typically 0.6 to 1.1 eV too narrow, and can close."], "caution": "Some of these results are doubtful; see the notes after them.", "values": {"host_band_gap_eV": 0.56, "stable_charges": [0], "further_charges_may_be_stable": true, "transition_levels": []}, "structure": {"cell": {"a": 8.31, "b": 8.333, "c": 11.581}, "sites": [["Cu", "8b", 0.25, 0.25, 0], ["Cd", "4a", 0, 0, 0.2059], ["Sn", "4a", 0, 0, 0.7189], ["Te", "8c", 0, 0.247, 0.3694], ["S", "8d", 0.2372, 0, 0.5879]], "relaxed_in": "r²SCAN+rVV10", "starting_structure": "a calculated one from the Open Quantum Materials Database"}, "ground_state": {"method": "r²SCAN+rVV10", "program": "our DFT code", "energy_above_hull_meV_per_atom": 58, "magnetic_order": "none"}, "notes_on_the_results": {"notes": ["Charges from +2 to 0 were calculated, in a supercell of 48 atoms whose images lie 11.0 Å apart. There, at one mean-value k-point, away from Γ, VASP relaxed six defect structures with PBEsol, and then, with r²SCAN+rVV10, the best at each charge that the defect held. A relaxation stops, often at its first step in the second functional, once it is predicted to gain under 4 meV more in the first or 8 meV in the second, and that gain is counted. One that runs out of steps may have up to 50 meV left. The size correction (after Kumagai and Oba) uses a static permittivity of 12.0 to 13.9 by axis, from our DFT code's perturbation theory with r²SCAN. That functional gives this crystal a direct gap of only 0.06 eV, so the permittivity is a rough one, from a coarse k-mesh that avoids the points of high symmetry.", "VASP then ran HSE06 on one of the defect's structures and on the perfect cell, with the atoms held. Those are the states that were stable in r²SCAN or might become so, and the hybrid hasn't tested any other charge. The valence-band top is the perfect cell's highest level, moved by r²SCAN's step from its k-point to the true top, and the gap of 0.6 eV is HSE06's by our DFT code. Spin–orbit coupling is left out, and may narrow that gap by up to a few tenths of an eV.", "The defect is neutral at every Fermi level, with no level found in the gap. No positive state was found to be stable in the gap. No negative state was found to be stable in the gap.", "Counting from the valence-band top, the study from r²SCAN+rVV10's energies, in the same gap, has no level in the gap.", "At a charge of 0, its 2 nearest Cu (at first 2.32 Å away) move about 0.85 Å outwards, its nearest Sn (at first 2.49 Å away) moves about 0.6 Å inwards, and its nearest Cd (at first 2.58 Å away) moves about 0.8 Å outwards.", "No run was made at a negative charge, since the search stops where PBEsol shows no level of the defect's own for more electrons, so such a state isn't ruled out.", "In r²SCAN+rVV10 the crystal's bands meet or nearly do, so its step to the valence-band top is rough."]}, "run_times": {"this_property": ["Our DFT code, r²SCAN single point, 2 runs (8 atoms): 5 s (4×4×4 k-mesh) and 51 s (432 k-points) on 4 vCPUs.", "Our DFT code, r²SCAN single point with band energies, 4 runs (8 atoms): from 8 s (5×5×5 k-mesh, bands at 4 k-points) to 50 s (245 k-points, bands at 183 k-points) on 4 vCPUs, summing to 96 s.", "Our DFT code, HSE06 single point with band energies, 2 runs (8 atoms, 75 k-points): 56 s (bands at 4 k-points) and 86 s (bands at 2 k-points) on 16 vCPUs.", "Our DFT code, HSE06 single point (8 atoms, 75 k-points): 65 s on 16 vCPUs (Intel Xeon).", "Our DFT code, r²SCAN DFPT permittivity and Born charges with their ground state (8 atoms, 45 k-points): 9.7 min on 4 vCPUs (Intel Xeon Platinum 8488C).", "Our DFT code, r²SCAN DFPT Γ-point phonons with their ground state (8 atoms, 45 k-points): 7.8 min on 16 vCPUs (AMD EPYC).", "pydefect, finite-size charge corrections, 3 runs: 2 to 3 s each on 4 vCPUs, summing to 8 s.", "Its runs, timed or not, include those on the perfect crystal, and the semilocal search for the defect's structures."]}}